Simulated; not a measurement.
{"formula": "Zr3GeC2", "space_group": "P6_3/mmc", "property": "optical response and colour of a metal", "method": {"name": "r²SCAN", "program": "dft", "known_error": "In our tests on 21 metals, its reflectance near 633 nm missed the measured one by 4 percentage points in the median, but by 19 to 28 in copper, TiN and AuAl₂, and in an earlier test by 38 in VN."}, "notes": ["The spectrum is that of independent particles, without local fields or spin–orbit coupling. The free electrons' damping isn't calculated, but taken as 0.1 eV. The transitions between bands are smeared by 0.1 eV, and their lifetimes, which would smooth peaks and dips, are left out.", "A reflectance is a flat surface's at normal incidence, and the colour is that of its mirror reflection in daylight. They and ε are means over polarisations. The film is free-standing and has that mean ε, and the sunlight is AM1.5G. The sphere is far smaller than the wavelength, and a value for a range is a mean over photon energy. The dip is the lowest clear local minimum from 390 to 750 nm, and its place is only rough.", "The lowest plasmon is taken as the first energy at which ε₁ rises through zero with an ε₂ under 2, or under 5 if that zero is sharp. The strongest peak of energy loss can lie far higher. Over 8 eV ε₁ often grazes zero, so the plasmon can be many eV wide, and another zero could have counted. Its energy hasn't been tested against measurement."], "values": {"unscreened_plasma_energy_of_free_electrons_eV": 4.52, "least_unscreened_plasma_energy_over_polarisations_eV": 4.03, "polarisation_of_plasmon_and_onset": "across c", "lowest_plasmon_eV": 19.31, "interband_onset_eV": null, "reflectance_percent": {"450 nm": 44, "550 nm": 53, "633 nm": 55, "650 nm": 55}, "permittivity_at_633_nm": {"ε1": 0.87, "ε2": 21}, "dip_in_reflectance": {"wavelength_nm": 440, "reflectance_percent": 44}, "interband_ε2": {"0.5 eV": 25, "0.75 eV": 20, "1 eV": 21, "1.25 eV": 22, "1.5 eV": 24, "2 eV": 20, "3 eV": 14, "5 eV": 9.1}, "colour_CIELAB": {"L*": 77, "a*": 0, "b*": 8, "C*": 8}, "sunlight_absorbed_by_an_opaque_piece_percent": 46, "daylight_through_a_10_nm_film_percent": 26, "width_of_hyperbolic_range_eV": 0.0, "absorption_of_a_small_sphere_in_water_um2_per_um3": {"400 to 700 nm": 15, "700 to 1350 nm": 5.2}, "mean_interband_ε2_from_800_to_2500_nm": 22}, "structure": {"cell": {"a": 3.356, "c": 18.98}, "sites": [["Zr", "2a", 0, 0, 0], ["Zr", "4f", "1/3", "2/3", 0.1368], ["Ge", "2b", 0, 0, 0.25], ["C", "4f", "1/3", "2/3", 0.5739]], "relaxed_in": "r²SCAN", "starting_structure": "a calculated one from the Alexandria database"}, "ground_state": {"method": "r²SCAN", "program": "dft", "energy_above_hull_meV_per_atom": 0, "magnetic_order": "none"}, "notes_on_the_results": {"notes": ["The free electrons' plasma energy is 4.52 eV (4.7 across c and 4.0 along c). The plasmon is given for light polarised across c, where the crystal conducts best. That polarisation's ε₁ first rises through zero at 1.01 eV, but with an ε₂ of 27 that is too damped to count as a plasmon. The lowest zero that is sharp, or has little loss, is the plasmon at 19.31 eV.", "Up to 8 eV, the mean ε₂ of the transitions between bands has a local peak of 24 at 1.5 eV. For light polarised across c, the ε₂ of the transitions between bands is already over 1 at 0.3 eV, the lowest energy that is looked at, so no onset is given. A clear window, in which it stays under 1 just above the plasmon, is looked for only where the plasmon lies under 5 eV.", "At 633 nm, by axis, ε is −2.3 + 22i across c and 7.2 + 21i along c. Depending on the polarisation, it reflects 57% across c and 50% along c, a contrast of 7 points.", "The absorption of a small sphere of it in water has no strong, clear peak between 0.5 and 5 eV, but rises to 54 μm² per μm³ by 5 eV. The sphere's plasmon needs ε₁ near −3.5 and a small ε₂.", "From 1.60 eV to 2.64 eV, ε₁ is negative for one polarisation and positive for another, and that is the widest of several such stretches. But to count as hyperbolic it has to be larger in size than ε₂ in both, and no such range is 0.05 eV wide. Within that stretch it comes nearest at 2.16 eV, where ε is −3.8 + 17i across c and 6.8 + 19i along c."]}, "run_times": {"this_property": ["r²SCAN single point with independent-particle optics (12 atoms, 507 k-points, 146 bands, k·p interpolation between the k-points): 1.7 min on 4 vCPUs (AMD EPYC)."]}}